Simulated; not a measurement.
{"formula": "ThPt4Ge12", "space_group": "Im-3", "property": "Bader charges", "method": {"name": "r²SCAN, with Bader's analysis of the density", "program": "our DFT code", "known_error": "In our tests on over 100 crystals, our DFT code's and VASP's mean charges of an element differed by 0.01 e in the median, and by about 0.3 e at most, in perchlorates, where our DFT code's match a calculation with all the electrons."}, "notes": ["A Bader charge is not an oxidation state: in a salt it's usually smaller, and in an alloy it also counts how the atoms share the space.", "Our own script averages the atoms' charges, and gives any maximum of the density on a bond between two like atoms of a non-metal or metalloid to those atoms.", "Electrons between the atoms, as in an electride, count as an atom's unless the density has a maximum there.", "The values leave out spin–orbit coupling."], "values": {"mean_charges_e": {"Th": 1.93, "Pt": -1.01, "Ge": 0.18}, "mean_basin_volumes_Å3": {"Th": 23.6, "Pt": 21.7, "Ge": 17.5}}, "structure": {"cell": {"a": 8.628}, "sites": [["Th", "2a", 0, 0, 0], ["Pt", "8c", 0.25, 0.25, 0.25], ["Ge", "24g", 0, 0.1504, 0.355]], "relaxed_in": "r²SCAN", "starting_structure": "a calculated one from the Materials Project"}, "ground_state": {"method": "r²SCAN", "program": "our DFT code", "energy_above_hull_meV_per_atom": 17, "magnetic_order": "none"}, "run_times": {"this_property": ["Our DFT code, r²SCAN single point with Bader charges (17 atoms, 256 k-points): 43 s on 4 vCPUs (AMD EPYC)."]}}